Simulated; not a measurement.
{"formula": "HfPtGa", "space_group": "P-62m", "property": "optical response and colour of a metal", "method": {"name": "r²SCAN", "program": "dft", "known_error": "In our tests on 21 metals, its reflectance near 633 nm missed the measured one by 4 percentage points in the median, but by 19 to 28 in copper, TiN and AuAl₂, and in an earlier test by 38 in VN."}, "notes": ["The spectrum is that of independent particles, without local fields or spin–orbit coupling. The free electrons' damping isn't calculated, but taken as 0.1 eV. The transitions between bands are smeared by 0.1 eV, and their lifetimes, which would smooth peaks and dips, are left out.", "A reflectance is a flat surface's at normal incidence, and the colour is that of its mirror reflection in daylight. They and ε are means over polarisations. The film is free-standing and has that mean ε, and the sunlight is AM1.5G. The sphere is far smaller than the wavelength, and a value for a range is a mean over photon energy. The dip is the lowest clear local minimum from 390 to 750 nm, and its place is only rough.", "The lowest plasmon is taken as the first energy at which ε₁ rises through zero with an ε₂ under 2, or under 5 if that zero is sharp. The strongest peak of energy loss can lie far higher. Over 8 eV ε₁ often grazes zero, so the plasmon can be many eV wide, and another zero could have counted. Its energy hasn't been tested against measurement."], "caution": "Some of these results are doubtful; see the notes after them.", "structure": {"cell": {"a": 7.113, "c": 3.547}, "sites": [["Hf", "3f", 0.3953, 0, 0], ["Pt", "1a", 0, 0, 0], ["Pt", "2d", "1/3", "2/3", 0.5], ["Ga", "3g", 0.7343, 0, 0.5]], "relaxed_in": "r²SCAN", "starting_structure": "a calculated one from the Alexandria database"}, "values": {"unscreened_plasma_energy_of_free_electrons_eV": 3.36, "least_unscreened_plasma_energy_over_polarisations_eV": 0.77, "polarisation_of_plasmon_and_onset": "along c", "lowest_plasmon_eV": 15.83, "interband_onset_eV": 0.31, "reflectance_percent": {"450 nm": 53, "550 nm": 52, "633 nm": 48, "650 nm": 48}, "permittivity_at_633_nm": {"ε1": 16, "ε2": 20}, "dip_in_reflectance": {"wavelength_nm": 670, "reflectance_percent": 48}, "interband_ε2": {"0.5 eV": 1.9, "0.75 eV": 5.0, "1 eV": 12, "1.25 eV": 26, "1.5 eV": 23, "2 eV": 21, "3 eV": 16, "5 eV": 11}, "colour_CIELAB": {"L*": 77, "a*": -4, "b*": 0, "C*": 4}, "sunlight_absorbed_by_an_opaque_piece_percent": 47, "daylight_through_a_10_nm_film_percent": 17, "width_of_hyperbolic_range_eV": 0.62, "absorption_of_a_small_sphere_in_water_um2_per_um3": {"400 to 700 nm": 11, "700 to 1350 nm": 4.3}, "mean_interband_ε2_from_800_to_2500_nm": 14}, "ground_state": {"method": "r²SCAN", "program": "dft", "energy_above_hull_meV_per_atom": 12, "magnetic_order": "none"}, "notes_on_the_results": {"notes": ["The free electrons' plasma energy is 3.36 eV (0.8 across c and 5.7 along c). The plasmon is given for light polarised along c, where the crystal conducts best. That polarisation's ε₁ first rises through zero at 1.01 eV, but with an ε₂ of 12 that is too damped to count as a plasmon. The lowest zero that is sharp, or has little loss, is the plasmon at 15.83 eV.", "Up to 8 eV, the mean ε₂ of the transitions between bands has local peaks of 26 at 1.3 eV, 26 at 2.4 eV and 17 at 3.8 eV. For light polarised along c, the ε₂ of the transitions between bands first reaches 1 at 0.31 eV. A clear window, in which it stays under 1 just above the plasmon, is looked for only where the plasmon lies under 5 eV.", "At 633 nm, by axis, ε is 20 + 23i across c and 8.4 + 14i along c. Depending on the polarisation, it reflects 52% across c and 42% along c, a contrast of 10 points.", "Between 0.5 and 5 eV, a small sphere of it in water absorbs with its most prominent peak at 3.40 eV, where its cross-section for each volume is 22 μm² per μm³ and ε is 1.9 + 14i for the polarisation that absorbs most. By 5 eV that cross-section has risen further, to 42. The sphere's plasmon needs ε₁ near −3.5 and a small ε₂.", "From 0.3 eV, the lowest energy that is looked at, to 0.92 eV the crystal is hyperbolic: ε₁ is negative for one polarisation and positive for another, and in both larger in size than ε₂. The loss matters least at 0.64 eV, where ε is 35 + 4.3i across c and −55 + 14i along c. Its upper end is set by the negative ε₁, and just beyond it ε is −7.3 + 7.9i along c.", "Its free electrons move almost only along one direction. Such a metal often opens a gap by a Peierls distortion, which needs a larger cell or less symmetry than the relaxation allows.", "The remaining notes are on the crystal's structure and ground state.", "The crystal lies 12 meV per atom above another structure of this formula, one from the Materials Project in space group P-62c."]}, "run_times": {"this_property": ["r²SCAN single point with independent-particle optics (9 atoms, 432 k-points, 164 bands, k·p interpolation between the k-points): 1.9 min on 4 vCPUs (Intel Xeon)."]}}